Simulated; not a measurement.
{"formula": "Sb2Te2S", "space_group": "R-3m", "property": "dielectric response", "method": {"name": "r²SCAN perturbation theory for the field, and r²SCAN+rVV10 finite displacements for the vibrations, at 0 K", "program": "dft", "known_error": "In our tests against measurements, in r²SCAN, electronic permittivities were typically 5% off (81 crystals)."}, "notes": ["The remaining notes are on the crystal's structure and ground state.", "Without spin–orbit coupling, a narrow gap in r²SCAN+rVV10 of a compound of Sb, Te, Hg or Tl can be too wide as well as too narrow.", "With spin–orbit coupling a gap in r²SCAN+rVV10 is usually too narrow, so it needn't be nearer the real one than the gap without."], "caution": "Some of these results are doubtful; see the notes after them.", "structure": {"cell": {"a": 4.156, "c": 30.057}, "sites": [["Sb", "6c", 0, 0, 0.3887], ["Te", "6c", 0, 0, 0.22], ["S", "3a", 0, 0, 0]], "relaxed_in": "r²SCAN+rVV10", "starting_structure": "a calculated one from the Alexandria database"}, "values": {"static_permittivity": null, "electronic_permittivity": null, "ionic_permittivity": null, "refractive_index": null, "principal_refractive_indices": null, "birefringence": null, "reflectance_below_the_gap": null, "electronic_polarisability_Å3_per_formula_unit": null, "static_permittivity_tensor": null, "electronic_permittivity_tensor": null, "born_charges_e": null, "infrared_active_frequencies_cm-1": null, "permittivity_that_each_adds": null, "other_optical_frequencies_cm-1": null, "highest_polar_longitudinal_frequency_cm-1": null}, "ground_state": {"method": "r²SCAN+rVV10", "program": "dft", "energy_above_hull_meV_per_atom": 2, "magnetic_order": "none"}, "notes_on_the_results": {"notes": ["The numbers that follow are only as calculated, and are too unsure to count as results. In r²SCAN+rVV10 the least direct gap is only 0.28 eV, under our limit of 0.3 eV, below which the response to a field may not be converged.", "Electronic permittivity ε∞, with the ions held: 29.02 in the plane of a and b and 15.59 along c, with a mean of 24.54. Well below the gap and above the vibrations, the mean gives a refractive index of 4.954, and the birefringence is 1.439, with the lower index for a field along c. The least direct gap is only 0.28 eV in r²SCAN, whose gaps are usually too narrow, so the electronic permittivity and the figures that follow from it may be too large. In our tests r²SCAN's ε∞ was 7% above measurement in GaAs, but 29% in Cu₂O, whose band edge has d states.", "Born charges in e, as means over directions: Sb +5.67 (principal values +2.40, +7.31 and +7.31), Te −2.78 (principal values −3.79, −3.79 and −0.76), S −5.78 (principal values −7.04, −7.04 and −3.27).", "Static permittivity, with the ions free and the cell held: 148 in the plane of a and b and 19.0 along c, with a mean of 105. Of the 80.7 that the ions add to the mean permittivity, 74.5 comes from the vibration at 76 cm⁻¹ (kinetic energy 53% Sb, 34% Te and 13% S). The polar vibrations' mean frequency, weighted by what each adds and taken over inverse squares, is 79 cm⁻¹.", "Optical vibrations at Γ, without the longitudinal shift, in cm⁻¹: 42 (×2), 70, 76* (×2), 121 (×2), 167*, 168* (×2), 190, 207*. Those marked * are infrared-active. The lowest optical vibration's kinetic energy is 61% Sb and 39% Te, and the highest one's 87% S and 13% Sb. With the field that a long polar wave brings, the highest frequency in any direction is 228 cm⁻¹.", "Spin–orbit coupling closes the gap in r²SCAN+rVV10, so these values, which leave it out, may be far off."]}, "run_times": {"this_property": ["r²SCAN+rVV10 finite-difference Γ-point phonons with their ground state (5 atoms, 338 k-points): 90 s on 16 vCPUs (AMD EPYC).", "r²SCAN DFPT permittivity and Born charges with their ground state, 2 runs (5 atoms): 66 min (338 k-points, 9,216-point k-mesh for the field's response in a reduced basis) and 83 min (1,058 k-points, 12,544-point non-uniform k-mesh for the field's response in a reduced basis) on 32 vCPUs (Intel Xeon).", "Together these used 80 vCPU-hours."]}}